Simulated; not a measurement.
{"formula": "Sc3Mg2Pd2", "space_group": "C2/m", "property": "optical response and colour of a metal", "method": {"name": "r²SCAN", "program": "dft", "known_error": "In our tests on 21 metals, its reflectance near 633 nm missed the measured one by 4 percentage points in the median, but by 19 to 28 in copper, TiN and AuAl₂, and in an earlier test by 38 in VN."}, "notes": ["The spectrum is that of independent particles, without local fields or spin–orbit coupling. The free electrons' damping isn't calculated, but taken as 0.1 eV. The transitions between bands are smeared by 0.1 eV, and their lifetimes, which would smooth peaks and dips, are left out.", "A reflectance is a flat surface's at normal incidence, and the colour is that of its mirror reflection in daylight. They and ε are means over polarisations. The film is free-standing and has that mean ε, and the sunlight is AM1.5G. The sphere is far smaller than the wavelength, and a value for a range is a mean over photon energy.", "The lowest plasmon is taken as the first energy at which ε₁ rises through zero with an ε₂ under 2, or under 5 if that zero is sharp. The strongest peak of energy loss can lie far higher. Over 8 eV ε₁ often grazes zero, so the plasmon can be many eV wide, and another zero could have counted. Its energy hasn't been tested against measurement."], "values": {"unscreened_plasma_energy_of_free_electrons_eV": 3.13, "least_unscreened_plasma_energy_over_polarisations_eV": 2.62, "polarisation_of_plasmon_and_onset": "in the direction in which the crystal conducts best", "lowest_plasmon_eV": 11.36, "interband_onset_eV": null, "reflectance_percent": {"450 nm": 48, "550 nm": 55, "633 nm": 57, "650 nm": 56}, "permittivity_at_633_nm": {"ε1": -4.3, "ε2": 16}, "interband_ε2": {"0.5 eV": 82, "0.75 eV": 50, "1 eV": 32, "1.25 eV": 27, "1.5 eV": 21, "2 eV": 15, "3 eV": 8.6, "5 eV": 7.6}, "plasmonic_quality_−ε1/ε2_at_633_nm": 0.27, "colour_CIELAB": {"L*": 79, "a*": -1, "b*": 7, "C*": 7}, "sunlight_absorbed_by_an_opaque_piece_percent": 40, "daylight_through_a_10_nm_film_percent": 32, "width_of_hyperbolic_range_eV": 0.0, "absorption_of_a_small_sphere_in_water_um2_per_um3": {"400 to 700 nm": 24, "700 to 1350 nm": 6.0}, "mean_interband_ε2_from_800_to_2500_nm": 39}, "structure": {"cell": {"a": 11.831, "b": 3.343, "c": 8.235, "beta": 116.96}, "sites": [["Sc", "2a", 0, 0, 0], ["Sc", "4i", 0.1127, 0, 0.4449], ["Mg", "4i", 0.3447, 0, 0.1786], ["Pd", "4i", 0.3244, 0, 0.7647]], "relaxed_in": "r²SCAN", "starting_structure": "a calculated one from the Alexandria database"}, "ground_state": {"method": "r²SCAN", "program": "dft", "energy_above_hull_meV_per_atom": 57, "magnetic_order": "none"}, "notes_on_the_results": {"notes": ["The free electrons' plasma energy is 3.13 eV (3.6 along a, 3.1 along b and 2.6 perpendicular to the ab plane). The plasmon is given for light polarised in the direction in which the crystal conducts best. That polarisation's ε₁ first rises through zero at 3.53 eV, but with an ε₂ of 6.8 that is too damped to count as a plasmon. The lowest zero that is sharp, or has little loss, is the plasmon at 11.36 eV.", "Up to 8 eV, the mean ε₂ of the transitions between bands has a local peak of 9.4 at 4.4 eV. For light polarised in the direction in which the crystal conducts best, the ε₂ of the transitions between bands is already over 1 at 0.3 eV, the lowest energy that is looked at, so no onset is given. A clear window, in which it stays under 1 just above the plasmon, is looked for only where the plasmon lies under 5 eV.", "At 633 nm, depending on the polarisation, the reflectance runs from 55 to 59%, a contrast of 4 points.", "The absorption of a small sphere of it in water has no strong, clear peak between 0.5 and 5 eV, but rises to 66 μm² per μm³ by 5 eV. The sphere's plasmon needs ε₁ near −3.5 and a small ε₂.", "From 3.36 eV to 4.37 eV, ε₁ is negative for one polarisation and positive for another, and that is the widest of several such stretches. But to count as hyperbolic it has to be larger in size than ε₂ in both, and no such range is 0.05 eV wide. Within that stretch it comes nearest at 3.50 eV, where ε is −1.1 + 7.6i along b and 1.1 + 6.9i at 52° from a."]}, "run_times": {"this_property": ["r²SCAN single point with independent-particle optics (7 atoms, 432 k-points, 113 bands, k·p interpolation between the k-points): 1.9 min on 4 vCPUs (AMD EPYC)."]}}